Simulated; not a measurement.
{"formula": "Sb3As", "space_group": "Pmm2", "property": "plasma frequency and Fermi velocity", "method": {"name": "r²SCAN+rVV10", "program": "The DFT code and BoltzTraP2 26.3.1", "known_error": "In our tests on 28 metals, its plasma frequencies missed the measured ones by 13% in the median and were mostly too high, most of all in the magnets Fe and FeSn, at 1.7 and 2.6 times the measured."}, "caution": "Some of these results are doubtful; see the notes after them.", "values": {"plasma_frequency_eV": null, "rms_fermi_velocity_1e5_m_per_s": null, "resistivity_times_mean_free_path_1e-16_ohm_m2": null}, "structure": {"cell": {"a": 4.139, "b": 6.025, "c": 4.54}, "sites": [["Sb", "1a", 0, 0, 0], ["Sb", "1b", 0, 0.5, 0.1038], ["Sb", "1c", 0.5, 0, 0.5686], ["As", "1d", 0.5, 0.5, 0.4913]], "relaxed_in": "r²SCAN+rVV10", "starting_structure": "a calculated one from the Alexandria database"}, "ground_state": {"method": "r²SCAN+rVV10", "program": "dft", "energy_above_hull_meV_per_atom": 35, "magnetic_order": "none"}, "notes_on_the_results": {"notes": ["The sums over the Fermi surface are at 300 K, without spin–orbit coupling. The plasma frequency is Drude's, unscreened. All electrons are taken to have one mean free path λ, which isn't calculated. Correlations that make electrons heavier are left out. The figures below failed a check, so they are only a guide, and aren't given as values.", "The plasma frequency is 3.80 eV along b, 1.91 along a and 1.74 along c, with a root mean square of 2.65. The root-mean-square velocity is 8.93 × 10⁵ m/s. On their own k-mesh, these sums have 0.096 states per eV and atom at the Fermi level.", "The resistivity times λ is 36.8 × 10⁻¹⁶ Ω m² along b, 113 along a and 125 along c, with a harmonic mean of 68.1.", "These figures aren't settled: between the two densest k-meshes that were used, the lowest, the middle and the highest plasma frequency differ by 0.00, 0.02 and 0.36 eV, and their root mean square by 6%.", "A check of the slopes at some points suggests that the interpolation makes the plasma frequency about 4% too low."]}, "run_times": {"this_property": ["r²SCAN+rVV10 single point with band energies (4 atoms, 420 k-points, bands at 125 k-points): 15 s on 4 vCPUs (AMD EPYC).", "r²SCAN+rVV10 single point with band energies, 15 runs (4 atoms, 420 k-points): from 10 s (bands at 320 k-points) to 35 s (bands at 2,994 k-points) on 16 vCPUs (AMD EPYC), summing to 5.3 min.", "BoltzTraP2, band interpolation and Boltzmann transport, 4 runs (4 atoms): from 9 s (5 bands, 125 irreducible k-points) to 32 s (6 bands, 1,936 irreducible k-points) on 4 vCPUs (AMD EPYC), summing to 63 s.", "BoltzTraP2, band interpolation and Boltzmann transport, 2 runs (4 atoms, 6 bands): 99 s (5,445 irreducible k-points) and 17 min (14,973 irreducible k-points) on 32 vCPUs.", "Together these used 11 vCPU-hours."]}}